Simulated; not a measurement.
{"formula": "Sr4Si2O7F2", "space_group": "P2_1/c", "property": "electric field gradients and quadrupole couplings", "method": {"name": "r²SCAN", "program": "dft", "known_error": "In our tests on 74 crystals, 83 quadrupole couplings of various elements lay typically 10% from the measured ones, and within 25% four times in five, though small ones can be far off."}, "notes": ["The gradients are for atoms at rest. Vzz is the tensor's principal value of largest size. A coupling is the size of eQVzz/h, for the isotope's tabulated quadrupole moment Q (Stone, IAEA, INDC(NDS)-0833, 2021). A site's number counts its element's sites in the structure's order.", "The remaining notes are on the crystal's structure and ground state.", "The gap in r²SCAN is typically 20 to 30% too narrow, by our tests."], "caution": "Some of these results are doubtful; see the notes after them.", "values": {"sites": {"Sr1": {"Vzz_1e21_V_per_m2": 6.39, "asymmetry": 0.26, "isotope": "87Sr", "quadrupole_coupling_size_MHz": 47.1, "highest_NQR_line_MHz": 7.81}, "Sr2": {"Vzz_1e21_V_per_m2": -3.42, "asymmetry": 0.73, "isotope": "87Sr", "quadrupole_coupling_size_MHz": 25.2, "highest_NQR_line_MHz": 4.02}, "Sr3": {"Vzz_1e21_V_per_m2": 4.87, "asymmetry": 0.42, "isotope": "87Sr", "quadrupole_coupling_size_MHz": 35.9, "highest_NQR_line_MHz": 5.9}, "Sr4": {"Vzz_1e21_V_per_m2": 6.76, "asymmetry": 0.21, "isotope": "87Sr", "quadrupole_coupling_size_MHz": 49.9, "highest_NQR_line_MHz": 8.28}, "Si1": {"Vzz_1e21_V_per_m2": 4.34, "asymmetry": 0.2}, "Si2": {"Vzz_1e21_V_per_m2": 4.2, "asymmetry": 0.27}, "O1": {"Vzz_1e21_V_per_m2": 7.75, "asymmetry": 0.22, "Vzz_axis": "along a (towards a neighbouring Si)", "isotope": "17O", "quadrupole_coupling_size_MHz": 4.8, "highest_NQR_line_MHz": 1.43}, "O2": {"Vzz_1e21_V_per_m2": 4.32, "asymmetry": 0.1, "Vzz_axis": "towards a neighbouring Si", "isotope": "17O", "quadrupole_coupling_size_MHz": 2.68, "highest_NQR_line_MHz": 0.801}, "O3": {"Vzz_1e21_V_per_m2": 3.52, "asymmetry": 0.19, "Vzz_axis": "towards a neighbouring Si", "isotope": "17O", "quadrupole_coupling_size_MHz": 2.18, "highest_NQR_line_MHz": 0.649}, "O4": {"Vzz_1e21_V_per_m2": 4.08, "asymmetry": 0.18, "Vzz_axis": "towards a neighbouring Si", "isotope": "17O", "quadrupole_coupling_size_MHz": 2.52, "highest_NQR_line_MHz": 0.752}, "O5": {"Vzz_1e21_V_per_m2": 3.44, "asymmetry": 0.25, "Vzz_axis": "towards a neighbouring Si", "isotope": "17O", "quadrupole_coupling_size_MHz": 2.13, "highest_NQR_line_MHz": 0.632}, "O6": {"Vzz_1e21_V_per_m2": 4.17, "asymmetry": 0.19, "Vzz_axis": "towards a neighbouring Si", "isotope": "17O", "quadrupole_coupling_size_MHz": 2.58, "highest_NQR_line_MHz": 0.769}, "O7": {"Vzz_1e21_V_per_m2": 3.92, "asymmetry": 0.05, "Vzz_axis": "towards a neighbouring Si", "isotope": "17O", "quadrupole_coupling_size_MHz": 2.43, "highest_NQR_line_MHz": 0.728}, "F1": {"Vzz_1e21_V_per_m2": -0.56, "asymmetry": 0.81}, "F2": {"Vzz_1e21_V_per_m2": 0.38, "asymmetry": 0.65}}}, "structure": {"cell": {"a": 7.951, "b": 11.092, "c": 11.314, "beta": 110.26}, "sites": [["Sr", "4e", 0.0297, 0.0885, 0.3051], ["Sr", "4e", 0.1692, 0.6363, 0.5795], ["Sr", "4e", 0.3371, 0.1361, 0.9192], ["Sr", "4e", 0.4669, 0.5767, 0.181], ["Si", "4e", 0.1474, 0.199, 0.6288], ["Si", "4e", 0.2654, 0.7, 0.8668], ["O", "4e", 0.06, 0.7268, 0.8708], ["O", "4e", 0.132, 0.2329, 0.4859], ["O", "4e", 0.1999, 0.06, 0.6691], ["O", "4e", 0.2684, 0.2115, 0.2389], ["O", "4e", 0.2793, 0.5609, 0.8276], ["O", "4e", 0.2721, 0.7111, 0.2543], ["O", "4e", 0.3954, 0.7343, 0.0076], ["F", "4e", 0.0746, 0.0061, 0.9013], ["F", "4e", 0.4265, 0.503, 0.6034]], "relaxed_in": "r²SCAN", "starting_structure": "a guess, made by putting other elements into another crystal's structure, and relaxing or resizing it with learned potentials"}, "ground_state": {"method": "r²SCAN", "program": "dft", "energy_above_hull_meV_per_atom": 0, "magnetic_order": "none"}, "notes_on_the_results": {"notes": ["By Löwdin's projections, O1's p orbital along the axis of Vzz holds 1.60 electrons, and the two across it 1.79 each on average; O2's p orbital along the axis of Vzz holds 1.63 electrons, and the two across it 1.75 each on average; O6's p orbital along the axis of Vzz holds 1.63 electrons, and the two across it 1.74 each on average. These counts move charge from anions to cations, so they compare only between sites with like neighbours, and to about 0.03 electron. In our tests an imbalance of under 0.2 electron followed the gradient poorly.", "Where the asymmetry is near 1, Vzz's sign and axis say little."]}, "run_times": {"this_property": ["r²SCAN single point with electric field gradients (60 atoms, 48 k-points): 36 s on 16 vCPUs (AMD EPYC).", "r²SCAN single point (60 atoms, 48 k-points): 48 s on 16 vCPUs (AMD EPYC).", "Together these used 22 vCPU-minutes."]}}